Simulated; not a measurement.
{"formula": "LaICl2", "space_group": "P2_1/m", "property": "electric field gradients and quadrupole couplings", "method": {"name": "r²SCAN+rVV10", "program": "dft", "known_error": "In our tests on 74 crystals, 83 quadrupole couplings of various elements lay typically 10% from the measured ones, and within 25% four times in five, though small ones can be far off."}, "notes": ["The gradients are for atoms at rest. Vzz is the tensor's principal value of largest size. A coupling is the size of eQVzz/h, for the isotope's tabulated quadrupole moment Q (Stone, IAEA, INDC(NDS)-0833, 2021). A site's number counts its element's sites in the structure's order.", "Spin–orbit coupling is left out, which can move the gradients at and beside I. In our tests it moved some heavy elements' by next to nothing, and Bi's in Bi₂Se₃ by over half.", "The remaining notes are on the crystal's structure and ground state.", "The gap of a halide in r²SCAN+rVV10 is typically 25 to 35% too narrow, by our tests.", "With spin–orbit coupling a gap in r²SCAN+rVV10 is usually too narrow, so it needn't be nearer the real one than the gap without."], "caution": "Some of these results are doubtful; see the notes after them.", "values": {"sites": {"La": {"Vzz_1e21_V_per_m2": 3.61, "asymmetry": 0.69, "isotope": "139La", "quadrupole_coupling_size_MHz": 18.0, "highest_NQR_line_MHz": 3.66}, "I": {"Vzz_1e21_V_per_m2": -8.19, "asymmetry": 0.94, "isotope": "127I", "quadrupole_coupling_size_MHz": 136, "highest_NQR_line_MHz": 36.4}, "Cl1": {"Vzz_1e21_V_per_m2": -4.7, "asymmetry": 0.38, "Vzz_axis": "at 69° to its shortest bond (to La)", "isotope": "35Cl", "quadrupole_coupling_size_MHz": 9.29, "highest_NQR_line_MHz": 4.76}, "Cl2": {"Vzz_1e21_V_per_m2": -4.33, "asymmetry": 0.49, "Vzz_axis": "at 60° to its shortest bond (to La)", "isotope": "35Cl", "quadrupole_coupling_size_MHz": 8.55, "highest_NQR_line_MHz": 4.44}}}, "structure": {"cell": {"a": 7.251, "b": 4.486, "c": 7.936, "beta": 113.79}, "sites": [["La", "2e", 0.1745, 0.25, 0.3397], ["I", "2e", 0.7499, 0.25, 0.9348], ["Cl", "2e", 0.0947, 0.25, 0.6758], ["Cl", "2e", 0.6076, 0.25, 0.4181]], "relaxed_in": "r²SCAN+rVV10", "starting_structure": "a calculated one from the Open Quantum Materials Database"}, "ground_state": {"method": "r²SCAN+rVV10", "program": "dft", "energy_above_hull_meV_per_atom": 0, "magnetic_order": "none"}, "notes_on_the_results": {"notes": ["By Löwdin's projections, Cl1's p orbital along the axis of Vzz holds 1.86 electrons, and the two across it 1.78 each on average; Cl2's p orbital along the axis of Vzz holds 1.87 electrons, and the two across it 1.78 each on average. These counts move charge from anions to cations, so they compare only between sites with like neighbours, and to about 0.03 electron. In our tests an imbalance of under 0.2 electron followed the gradient poorly.", "Where the asymmetry is near 1, Vzz's sign and axis say little."]}, "run_times": {"this_property": ["r²SCAN+rVV10 single point with electric field gradients (8 atoms, 168 k-points): 23 s on 4 vCPUs (Intel Xeon).", "r²SCAN+rVV10 single point (8 atoms, 168 k-points): 26 s on 4 vCPUs (Intel Xeon).", "Together these used 3.3 vCPU-minutes."]}}